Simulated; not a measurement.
{"formula": "ErPS", "space_group": "Pnma", "property": "refractive index and optical absorption", "method": {"name": "r²SCAN by independent particles, moved to HSE06's gap, without excitons, local fields, phonons or spin–orbit coupling", "program": "our DFT code"}, "notes": ["The onsets share the error of HSE06's gap. In our tests on six semiconductors with 4f electrons in the core, HSE06's gap was narrower than the measured one, mostly an edge of absorption, by 0.35 eV on average and by up to 0.6.", "Coordinates of k are in the reciprocal axes of the conventional cell.", "The remaining notes are on the crystal's structure and ground state.", "Er is calculated as trivalent, with its 4f electrons held in the core, so their moment and levels are left out. Its PAW file is pslibrary's, regenerated with an added f projector that was set by agreement with VASP."], "caution": "Some of these results are doubtful; see the notes after them.", "values": {"refractive_index_at_long_wavelengths": 3.31, "electronic_permittivity": 11.0, "refractive_index_at_589_nm": 3.74, "refractive_index_at_589_nm_by_polarisation": {"along a": 3.92, "along b": 4.06, "along c": 3.2}, "birefringence_at_long_wavelengths": 0.488, "birefringence_at_589_nm": 0.86, "abbe_number": null, "onset_of_direct_absorption_at_1_per_μm_eV": 0.7, "onset_above_band_gap_eV": 0.01, "onset_of_direct_absorption_at_10_per_μm_eV": 2.34, "direct_absorption_at_589_nm_per_μm": 6.6, "efficiency_of_an_ideal_solar_cell_0.5_μm_thick_by_direct_absorption_percent": 17.9}, "structure": {"cell": {"a": 5.305, "b": 5.275, "c": 16.562}, "sites": [["Er", "4c", 0.0124, 0.25, 0.1464], ["Er", "4c", 0.4853, 0.25, 0.8618], ["P", "8d", 0.208, 0.5364, 0.9974], ["S", "4c", 0.009, 0.25, 0.3156], ["S", "4c", 0.4867, 0.25, 0.6889]], "relaxed_in": "r²SCAN", "starting_structure": "a calculated one from the Materials Project"}, "ground_state": {"method": "r²SCAN", "program": "our DFT code", "energy_above_hull_meV_per_atom": 0, "magnetic_order_without_4f_moments": "none"}, "notes_on_the_results": {"notes": ["Every transition is moved up by 0.35 eV, which makes the least direct gap 0.69 eV, as in HSE06. That is also its band gap, to within 0.02 eV.", "The transition across r²SCAN's least direct gap, at the zone-boundary point k = (0.5, 0, 0), is weak: its Kane energy 2|p|²/m is 0.21 eV, as a mean over polarisations (0.00 along a, 0.64 along b and 0.00 along c). Several states lie at each end, and the Kane energy is summed over those at one end. The first transition at that point whose mean Kane energy is 1 eV or more lies 2.20 eV higher.", "Some polarisation reaches 1 per μm at 0.69 eV, and at 1.55 eV all of them do, a spread of 0.85 eV. By axis, it is first reached at 1.08 eV along a, 0.69 eV along b and 1.54 eV along c. In between, the strongest absorption falls back to 1.3 per μm, at 1.47 eV.", "Up to 8 eV, the mean ε₂, smoothed, has peaks of 0.90 at 0.8 eV, 11 at 3.7 eV and 13 at 5.1 eV.", "Light of 589 nm lies above the direct gap, so the index there is the real part of a complex one, which we haven't tested and which can change fast with the wavelength. The mean index rises by 0.4660 from 656 to 486 nm, for an Abbe number of 5.9, which doesn't count, since the crystal absorbs at or near those wavelengths.", "Sunlight (AM1.5G) offers 61.0 mA/cm² above the band gap of 0.68 eV, of which a film 500 nm thick on a mirror, with no reflection at its front, absorbs 48.3. With only the radiative loss of a perfect absorber with that gap, a film's efficiency would be 17.9%. That is as uncertain as the absorption near the edge.", "The shift exceeds the gap that it corrects, so the strength of the absorption near the edge is uncertain. The 4f electrons of Er are held in the core, so every transition from or to them is missing, and the real crystal can absorb light below these onsets.", "The remaining notes are on the crystal's structure and ground state.", "Learned potentials relaxed some other structures of this formula and put them higher, and DFT didn't calculate them, so one may still be lower.", "In r²SCAN, a gap as narrow as this crystal's is often half the real one, or less."], "on_the_method": {"known_error": "We have no test with 4f electrons held in the core, and in our tests on 54 other crystals with direct gaps over 1.2 eV, it missed the refractive index measured below the gap by 3% on average."}}, "run_times": {"this_property": ["Our DFT code, HSE06 single point with band energies (24 atoms, 36 k-points, bands at 4 k-points): 3.3 min on 32 vCPUs (AMD EPYC).", "Our DFT code, r²SCAN single point with independent-particle optics, 2 runs (24 atoms, 100 k-points): 21 s (1 k-point for the optics, 69 empty bands) and 11 min (130 empty bands) on 16 vCPUs (AMD EPYC).", "Together these used 4.9 vCPU-hours."]}}